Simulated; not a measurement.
{"formula": "C30H30O4", "space_group": "P-1", "property": "effective masses", "method": {"name": "r²SCAN+rVV10 without spin–orbit coupling or phonons, as the bare bands' conductivity masses, averaged over each edge's carriers at 300 K", "program": "The DFT code and BoltzTraP2 26.3.1", "known_error": "We have no test on crystals of molecules or on bands as narrow as its electrons', whose masses depend strongly on the functional, and whose real carriers often hop as small polarons."}, "notes": ["A carrier's mass is the harmonic mean over directions.", "The distance to the next band is the least at one k-point, among the states within 0.1 eV of the edge.", "A density-of-states mass gives the effective density of states at 300 K, and can lie under the conductivity mass where a band isn't parabolic.", "Values are capped at 50 mₑ. A heavier mass is only rough, and the interpolation's noise can make it far too light.", "Coordinates of k are in the reciprocal axes of the conventional cell."], "caution": "The crystal's structure or ground state is in some doubt; see the notes after the results.", "structure": {"cell": {"a": 5.941, "b": 6.507, "c": 16.714, "alpha": 81.14, "beta": 86.37, "gamma": 60.05}, "sites": [["C", "2i", -0.0043, 0.2483, 0.3289], ["C", "2i", 0.1101, 0.8371, 0.3902], ["C", "2i", 0.2401, 0.2489, 0.8376], ["C", "2i", 0.2231, 0.0005, 0.3595], ["C", "2i", 0.273, 0.0544, 0.802], ["C", "2i", 0.2801, 0.1192, 0.0495], ["C", "2i", 0.3024, 0.214, 0.4623], ["C", "2i", 0.3406, 0.8949, 0.0217], ["C", "2i", 0.369, 0.0047, 0.4309], ["C", "2i", 0.3965, 0.351, 0.8134], ["C", "2i", 0.4066, 0.9125, 0.2889], ["C", "2i", 0.4468, 0.9775, 0.7395], ["C", "2i", 0.4304, 0.2092, 0.53], ["C", "2i", 0.4313, 0.7283, 0.2496], ["C", "2i", 0.4557, 0.2141, 0.0265], ["H", "2i", -0.009, 0.8338, 0.3438], ["H", "2i", 0.0141, 0.0957, 0.5584], ["H", "2i", 0.0125, 0.4981, 0.9009], ["H", "2i", 0.095, 0.7661, 0.723], ["H", "2i", 0.1513, 0.6852, 0.6246], ["H", "2i", 0.0562, 0.3811, 0.3088], ["H", "2i", 0.1536, 0.974, 0.8227], ["H", "2i", 0.1446, 0.3839, 0.4351], ["H", "2i", 0.2629, 0.6541, 0.41], ["H", "2i", 0.2084, 0.8273, 0.04], ["H", "2i", 0.3171, 0.6419, 0.2684], ["H", "2i", 0.3744, 0.4986, 0.8421], ["H", "2i", 0.3705, 0.3761, 0.5529], ["H", "2i", 0.412, 0.3776, 0.0492], ["H", "2i", 0.4644, 0.8325, 0.7101], ["O", "2i", 0.0577, 0.3312, 0.8944], ["O", "2i", 0.0831, 0.2253, 0.0905]], "relaxed_in": "r²SCAN+rVV10", "starting_structure": "a measured one from the Crystallography Open Database"}, "values": {"electron_mass_mₑ": 17, "electron_masses_by_direction_mₑ": {"at 2° from [1−10]": 6.3, "at 16° from c": "over 50", "at 23° from [110]": "over 50"}, "electron_density_of_states_mass_mₑ": 9.1, "effective_density_of_conduction_states_at_300_K_per_cm3": 6.9e+20, "conduction_bottom_at": "zone-boundary point k = (0, 0.5, 0.5)", "distance_to_the_next_conduction_band_eV": 2.3, "hole_mass_mₑ": 2.5, "hole_masses_by_direction_mₑ": {"along c": 0.9, "at 8° from a": 17, "at 6° from the normal to the ac plane": "over 50"}, "hole_density_of_states_mass_mₑ": 7.0, "effective_density_of_valence_states_at_300_K_per_cm3": 4.7e+20, "valence_top_at": "zone-boundary point k = (0.5, 0.5, 0.5)", "distance_to_the_next_valence_band_eV": 0.1}, "ground_state": {"method": "r²SCAN+rVV10", "program": "dft", "energy_above_hull_meV_per_atom": 169, "magnetic_order": "none"}, "notes_on_the_results": {"notes": ["Electrons, whose edge lies at the zone-boundary point k = (0, 0.5, 0.5): 6.28 mₑ at 2° from [1−10], 75 at 16° from c and 110 at 23° from [110], with a harmonic mean of 16.5. Their density-of-states mass, with all bands and valleys, is 9.11 mₑ. At the edge's own wavevector, the next band lies 2.67 eV higher. Among the states within 0.1 eV of the edge, that vertical distance falls to about 2.30 eV.", "Holes, whose edge lies at the zone-boundary point k = (0.5, 0.5, 0.5): 0.90 mₑ along c, 17.3 at 8° from a and 100 at 6° from the normal to the ac plane, with a harmonic mean of 2.55. Their density-of-states mass, with all bands and valleys, is 7.02 mₑ. At the edge's own wavevector, the next band lies 0.30 eV lower. Among the states within 0.1 eV of the edge, that vertical distance falls to about 0.10 eV.", "The remaining notes are on the crystal's structure and ground state.", "Its volume ends 6% smaller than in the measured structure from which it began. The calculation leaves out thermal and zero-point expansion.", "In our tests on crystals of molecules, so narrow a gap in r²SCAN+rVV10 was typically 25 to 40% narrower than HSE06's, which may itself be too narrow."]}, "run_times": {"this_property": ["r²SCAN+rVV10 single point with band energies, 6 runs (64 atoms, 24 k-points): from 7 s (bands at 1 k-point) to 72 s (bands at 320 k-points) on 16 vCPUs (AMD EPYC), summing to 3.2 min.", "BoltzTraP2, band interpolation and Boltzmann transport (64 atoms, 3 bands, 588 irreducible k-points): 4 s on 4 vCPUs (Intel Xeon).", "Together these used 51 vCPU-minutes."]}}